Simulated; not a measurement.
{"formula": "CuHg2AlSe4", "space_group": "I-4", "property": "point defect", "of": {"defect": "N on Se's site"}, "method": {"name": "HSE06 supercell at one k-point, with the atoms held where r²SCAN+rVV10 left them after a search in PBEsol, and corrected for its size", "program": "VASP 6.6.1, with our DFT code for the band gap and the permittivities, our DFT code for the step to the valence-band top, and pydefect 0.10.1 for the correction", "known_error": "Only two deep acceptors' levels were checked, which were 0.06 and 0.13 eV deeper than measured. Any check of this hybrid's levels against measurement, here or in the notes, used r²SCAN's step from the supercell's highest filled level to the valence-band top. None was repeated with the hybrid's own step, which is used here. That step is calculated in our DFT code, and is taken to be the same in VASP."}, "notes": ["Only the nearest neighbours are listed, so longer bonds may be left out.", "The remaining notes are on the crystal's structure and ground state.", "r²SCAN+rVV10 puts Cu's and Ag's filled d levels too high, so such a compound's gap is typically 0.6 to 1.1 eV too narrow, and can close."], "caution": "Some of these results are doubtful; see the notes after them.", "values": {"host_band_gap_eV": 0.87, "stable_charges": [0, -1], "transition_levels": [{"charges": "0/-1", "above_valence_band_eV": null, "below_conduction_band_eV": null}]}, "structure": {"cell": {"a": 5.887, "c": 11.466}, "sites": [["Cu", "2a", 0, 0, 0], ["Hg", "2b", 0, 0, 0.5], ["Hg", "2c", 0, 0.5, 0.25], ["Al", "2d", 0, 0.5, 0.75], ["Se", "8g", 0.21, 0.2506, 0.8758]], "relaxed_in": "r²SCAN+rVV10", "starting_structure": "a calculated one from the Alexandria database"}, "ground_state": {"method": "r²SCAN+rVV10", "program": "our DFT code", "energy_above_hull_meV_per_atom": 7, "magnetic_order": "none"}, "notes_on_the_results": {"notes": ["Charges from +1 to −1 were calculated, in a supercell of 48 atoms whose images lie 10.9 Å apart. There, at one mean-value k-point, away from Γ, VASP relaxed ten defect structures with PBEsol, and then, with r²SCAN+rVV10, the best at each charge that the defect held. A relaxation stops, often at its first step in the second functional, once it is predicted to gain under 4 meV more in the first or 8 meV in the second, and that gain is counted. One that runs out of steps may have up to 50 meV left. The size correction (after Kumagai and Oba) uses a static permittivity of 16.1 to 18.8 by axis, from our DFT code's perturbation theory with r²SCAN. That functional gives this crystal a direct gap of only 0.18 eV, so the permittivity is a rough one, from a coarse k-mesh that avoids the points of high symmetry.", "VASP then ran HSE06 on two of the defect's structures and on the perfect cell, with the atoms held. Those are the states that were stable in r²SCAN or might become so, and the hybrid hasn't tested any other charge. The valence-band top is the perfect cell's highest level, moved by HSE06's own step from its k-point to the true top, and the gap of 0.9 eV is HSE06's by our DFT code. These values leave out spin–orbit coupling, which narrows the ground state's gap by 0.05 eV. The step from the perfect cell's highest filled level to the valence-band top is 0.14 eV, by two HSE06 runs in our DFT code on r²SCAN+rVV10's structures: the perfect supercell at its one k-point, and the crystal's own cell on a k-mesh. Having only one k-point shifts that level, usually downwards through the exact exchange, and counting the step from it cancels that error.", "A carrier is widely spread in the hybrid. In so small a cell its exchange with itself and the size correction then make its level too deep, so that isn't settled. In our tests such acceptors came out 0.15 to 0.35 eV deeper than measured.", "As the Fermi level rises through the gap, the defect's charge goes from 0 to −1. (0/−1) isn't settled, and came out 0.07 eV above the valence-band top and 0.81 eV below the conduction-band bottom. No positive state was found to be stable in the gap.", "Counting from the valence-band top, the study from r²SCAN+rVV10's energies, in the same gap, has (0/−1) shallow, about 0.023 eV from the valence-band top by a hydrogen-like model.", "At a charge of −1, it has 1 Al at 1.83 Å, 1 Cu at 1.94 Å and 2 Hg at 2.23 Å, where Se had 1 Cu at 2.39 Å, 1 Al at 2.40 Å and 2 Hg at 2.67 Å. At a charge of 0, with one unpaired electron, it has 1 Al at 1.83 Å, 1 Cu at 1.94 Å and 2 Hg at 2.23 Å, where Se had 1 Cu at 2.39 Å, 1 Al at 2.40 Å and 2 Hg at 2.67 Å.", "At a charge of 0 a carrier has a wide orbital, which in so small a cell gains up to 0.11 eV too much by exchange with itself, so it may be bound that much less."]}, "run_times": {"this_property": ["Our DFT code, r²SCAN single point, 2 runs (8 atoms): 8 s (4×4×4 k-mesh) and 17 s (200 k-points) on 4 vCPUs (AMD EPYC).", "Our DFT code, r²SCAN single point with band energies, 4 runs (8 atoms): from 13 s (128 k-points, bands at 3 k-points) to 29 s (128 k-points, bands at 97 k-points) on 4 vCPUs (AMD EPYC), summing to 69 s.", "Our DFT code, HSE06 single point with band energies, 2 runs (8 atoms, 75 k-points): 59 s (bands at 1 k-point) and 81 s (bands at 3 k-points) on 16 vCPUs (AMD EPYC).", "Our DFT code, HSE06 single point (8 atoms, 75 k-points): 58 s on 16 vCPUs (AMD EPYC).", "Our DFT code, r²SCAN DFPT permittivity and Born charges with their ground state (8 atoms, 4×4×4 k-mesh): 3.1 min on 16 vCPUs (AMD EPYC).", "Our DFT code, r²SCAN DFPT Γ-point phonons with their ground state (8 atoms, 4×4×4 k-mesh): 12 min on 16 vCPUs (AMD EPYC).", "pydefect, finite-size charge corrections, 10 runs: 2 to 3 s each on 4 vCPUs, summing to 21 s.", "Our DFT code, HSE06 single point of the perfect supercell for the step to the valence-band top (48 atoms, 1 k-point): 29 s on 16 vCPUs (Intel Xeon).", "Our DFT code, HSE06 single point with band edges for the step to the valence-band top (8 atoms, 125 k-points): 34 s on 16 vCPUs (Intel Xeon).", "Its runs, timed or not, include those on the perfect crystal, and the semilocal search for the defect's structures."]}}